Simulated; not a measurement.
{"formula": "Y6Ag5Sn", "space_group": "Immm", "property": "relaxed structure and formation energy", "method": {"name": "r²SCAN", "program": "dft", "known_error": "On alloys and other crystals with few anions or none in our tests, it missed measured formation enthalpies by 0.05 eV per atom and volumes by 1.5% on average. Its competing phases and elements may have used any of our builds. Put on one zero, their energies agreed within 0.13 meV per atom in nine of ten, but about one magnetic run in fifty ended in another state."}, "notes": ["A learned potential took the relaxation's first steps, and DFT finished it. No distortion of lower symmetry was looked for, except any that an order of spins or orbitals brings, so the crystal may be unstable against one.", "The values with spin–orbit coupling rest on a further run, with no atom moved. All the others leave it out.", "The hull is built from a list of measured and predicted phases of these elements, in the same method. Most of those were relaxed by a learned potential and then loosely by DFT, which in a few left the potential's cell as it was.", "In our tests the cohesive energies of 22 transition metals missed by 0.4 eV per atom on average, and a compound carries its elements' errors in proportion.", "The states at the Fermi level are averaged over about 0.1 eV.", "A label such as Y1 counts that element's sites, in the structure's order.", "The formation energy is relative to hcp Y (ferromagnetic in r²SCAN, unlike the real metal; the moments lower that metal by about 40 meV per Y atom), fcc Ag and grey Sn.", "Our list of phases has no other structure of this formula, so none was compared.", "r²SCAN puts grey tin, the reference for Sn, about 0.1 eV per atom too far below white tin, the metal (against the real difference in Mehl et al., arXiv:2010.07168). So a metal's formation energy can be about 0.1 eV too high for each Sn atom, as our fit to measured intermetallics also finds, with a wide scatter. That changes its energy above the hull only where elemental Sn is a competing phase."], "structure": {"cell": {"a": 5.15, "b": 7.322, "c": 15.522}, "sites": [["Y", "4g", 0, 0.2435, 0], ["Y", "8l", 0, 0.2538, 0.3309], ["Ag", "2b", 0, 0.5, 0.5], ["Ag", "4i", 0, 0, 0.1657], ["Ag", "4j", 0.5, 0, 0.3305], ["Sn", "2c", 0.5, 0.5, 0]], "relaxed_in": "r²SCAN", "before_relaxation": {"source": "a calculated one from the Alexandria database", "space_group": "Immm", "cell": {"a": 5.182, "b": 7.347, "c": 15.594}, "sites": [["Y", "4g", 0, 0.2444, 0], ["Y", "8l", 0, 0.2531, 0.3314], ["Ag", "2b", 0, 0.5, 0.5], ["Ag", "4i", 0, 0, 0.1661], ["Ag", "4j", 0.5, 0, 0.3314], ["Sn", "2c", 0.5, 0.5, 0]]}}, "values": {"formation_energy_eV_per_atom": -0.41, "energy_above_hull_meV_per_atom": 33, "cohesive_energy_eV_per_atom": 3.94, "band_gap_eV": 0.0, "states_at_fermi_level_per_eV_per_atom": 0.6, "unenhanced_sommerfeld_coefficient_mJ_per_K2_per_mol_of_atoms": 1.42, "density_g_per_cm3": 6.76, "volume_Å3_per_atom": 24.39, "magnetic_order": "none", "formation_energy_with_spin_orbit_eV_per_atom": -0.412, "band_gap_with_spin_orbit_eV": 0.0, "states_at_fermi_level_with_spin_orbit_per_eV_per_atom": 0.6, "dimensions_of_bonding": 3, "is_polar": false, "nearest_neighbours_Å": {"Y–Ag": 3.09, "Y–Sn": 3.19}, "neighbours": {"Y1": "6 Ag (4 at 3.13 and 2 at 3.23 Å), 2 Sn at 3.19 Å and 6 Y (1 at 3.57, 4 at 3.68 and 1 at 3.76 Å)", "Y2": "7 Ag at 3.09 to 3.18 Å, 1 Sn at 3.22 Å and 6 Y at 3.60 to 3.72 Å", "Ag1": "8 Y (4 at 3.13 and 4 at 3.18 Å), 4 Ag at 3.64 Å and 2 Sn at 3.66 Å", "Ag2": "8 Y (2 at 3.13, 4 at 3.14 and 2 at 3.17 Å) and 6 Ag (2 at 3.63, 2 at 3.64 and 2 at 3.66 Å)", "Ag3": "8 Y (2 at 3.09, 4 at 3.18 and 2 at 3.23 Å), 4 Ag (2 at 3.63 and 2 at 3.66 Å) and 2 Sn at 3.68 Å", "Sn": "8 Y (4 at 3.19 and 4 at 3.22 Å) and 6 Ag (2 at 3.66 and 4 at 3.68 Å)"}, "lowest_mixture_of_other_formulas": [{"formula": "YAg", "space_group": "Pm-3m", "share_of_atoms": 0.611, "formation_energy_eV_per_atom": -0.323, "structure_is_from": "the Materials Project"}, {"formula": "Y5Sn3", "space_group": "P6_3/mcm", "share_of_atoms": 0.222, "formation_energy_eV_per_atom": -0.866, "structure_is_from": "the Materials Project"}, {"formula": "YAg2", "space_group": "I4/mmm", "share_of_atoms": 0.167, "formation_energy_eV_per_atom": -0.315, "structure_is_from": "the Materials Project"}], "energy_above_that_mixture_meV_per_atom": 33}, "notes_on_the_results": {"notes": ["No lower state came from starting with parallel or opposed spins."]}, "run_times": {"relaxation_and_ground_state": ["The learned potential PET-MAD, first guess at the structure, which DFT may not use (12 atoms): 13 s on 4 vCPUs (AMD EPYC).", "r²SCAN single point, 9 runs (12 atoms): from 11 s (128 k-points, light settings) to 30 s (135 k-points, spin-polarised, light settings) on 4 vCPUs (AMD EPYC), summing to 3.1 min.", "r²SCAN single point, 3 runs: from 10 s (12 atoms, 320 k-points) to 23 s (24 atoms, 64 k-points, spin-polarised, light settings) on 16 vCPUs (AMD EPYC), summing to 49 s.", "r²SCAN relaxation (12 atoms, 135 k-points, 4 steps): 10 s on 16 vCPUs (AMD EPYC).", "r²SCAN single point with band energies (12 atoms, 160 k-points, bands at 162 k-points): 18 s on 16 vCPUs (AMD EPYC).", "r²SCAN single point with density of states (12 atoms, 72 k-points, 576-point k-mesh for the density of states): 12 s on 16 vCPUs (AMD EPYC).", "r²SCAN+SOC single point with density of states (12 atoms, 72 k-points, 576-point k-mesh for the density of states): 37 s on 16 vCPUs (AMD EPYC).", "Together these used 47 vCPU-minutes."]}}